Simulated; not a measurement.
{"formula": "WS8Cl6", "space_group": "P-1", "property": "spin–orbit splittings at the band edges", "method": {"name": "r²SCAN with spin–orbit coupling", "program": "dft", "known_error": "In our tests on 11 semiconductors with no atom heavier than tellurium, r²SCAN's split-off energies were typically 5% under the measured ones (in Carrier and Wei, arXiv:cond-mat/0403409), while its gaps are usually too narrow, and its spin splittings have had only one test against measurement (Sakano et al., arXiv:1205.3005)."}, "notes": ["The bands, and so the gap, were made self-consistent with spin–orbit coupling, with no atom moved.", "The crystal has an inversion, which with time reversal keeps every level twofold, so no band's spins are split.", "Coordinates of k are in the reciprocal axes of the conventional cell."], "caution": "The crystal's structure or ground state is in some doubt; see the notes after the results.", "values": {"r²SCAN_gap_without_the_coupling_eV": 0.66, "r²SCAN_gap_with_the_coupling_eV": 0.58, "valence_top_at": "zone-boundary point k = (0.5, 0, −0.5)", "conduction_bottom_at": "zone-boundary point k = (0, 0.5, 0)", "valence_spin_splitting_meV": 0, "valence_spin_splitting_coefficient_α_eV_Å": 0, "conduction_spin_splitting_meV": 0, "conduction_spin_splitting_coefficient_α_eV_Å": 0}, "structure": {"cell": {"a": 7.902, "b": 7.916, "c": 12.386, "alpha": 97.28, "beta": 101.25, "gamma": 90.04}, "sites": [["W", "2i", 0.213, 0.2238, 0.3933], ["S", "2i", 0.0572, 0.2429, 0.8334], ["S", "2i", 0.1211, 0.4909, 0.9009], ["S", "2i", 0.2295, 0.0852, 0.9148], ["S", "2i", 0.2623, 0.5982, 0.8031], ["S", "2i", 0.37, 0.8143, 0.1104], ["S", "2i", 0.3771, 0.6162, 0.2042], ["S", "2i", 0.4198, 0.0266, 0.8252], ["S", "2i", 0.4808, 0.41, 0.1256], ["Cl", "2i", 0.065, 0.8668, 0.6114], ["Cl", "2i", 0.1253, 0.5007, 0.3935], ["Cl", "2i", 0.1589, 0.1879, 0.2028], ["Cl", "2i", 0.2609, 0.2574, 0.5827], ["Cl", "2i", 0.3042, 0.9481, 0.3929], ["Cl", "2i", 0.4914, 0.3141, 0.3984]], "relaxed_in": "r²SCAN+rVV10", "starting_structure": "a measured one from the Crystallography Open Database"}, "ground_state": {"method": "r²SCAN+rVV10", "program": "dft", "energy_above_hull_meV_per_atom": 0, "magnetic_order": "none"}, "notes_on_the_results": {"notes": ["Without the coupling, neither edge is a threefold level that lies clear of the other bands, so no split-off energy is given.", "The remaining notes are on the crystal's structure and ground state.", "In our tests on crystals of molecules, so narrow a gap in r²SCAN+rVV10 was typically 25 to 40% narrower than HSE06's."]}, "run_times": {"this_property": ["r²SCAN single point, 2 runs (30 atoms): 10 s (18 k-points) and 12 s (60 k-points) on 16 vCPUs.", "r²SCAN single point with band energies, 2 runs (30 atoms, 36 k-points): 31 s (bands at 46 k-points) and 58 s (bands at 116 k-points) on 16 vCPUs (Intel Xeon).", "r²SCAN+SOC single point with band energies (30 atoms, 24 k-points, with a search for the band edges over many further k-points): 51 s on 16 vCPUs (Intel Xeon).", "Together these used 43 vCPU-minutes."]}}